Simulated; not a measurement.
{"formula": "Hf2N2S", "space_group": "P-3m1", "property": "quasiparticle band gap", "method": {"name": "G₀W₀ from r²SCAN, without phonons or spin–orbit coupling, but for the values that name the coupling", "program": "dft", "known_error": "In our tests on nine chalcogenides, nitrides and silicides of early transition metals, G₀W₀ from r²SCAN missed the measured gap by 0.15 eV on average, and was usually too wide."}, "notes": ["For the gap with spin–orbit coupling, each band edge is moved as the coupling moves it in r²SCAN.", "The DFT code gives the quasiparticle levels, and our own scripts extrapolate them in plane waves and k-points and interpolate them onto a denser mesh of k-points.", "The remaining notes are on the crystal's structure and ground state.", "A real form can lie above another if it is made at high pressure or temperature. DFT can also misrank two forms, as r²SCAN puts rutile above anatase, and hcp Co above bcc."], "caution": "The crystal's structure or ground state is in some doubt; see the notes after the results.", "values": {"band_gap_eV": 1.9, "gap_type": "indirect", "valence_top_at": "Γ", "conduction_bottom_at": "K", "least_direct_gap_eV": 3.03, "least_direct_gap_at": "K", "numerical_error_eV": 0.06, "quasiparticle_weight_at_valence_top": 0.78, "quasiparticle_weight_at_conduction_bottom": 0.81, "gap_between_the_same_states_in_r²SCAN_eV": 1.2, "gap_between_the_same_states_with_bare_exchange_eV": 8.0, "band_gap_with_spin_orbit_eV": 1.9, "least_direct_gap_with_spin_orbit_eV": 3.03}, "structure": {"cell": {"a": 3.579, "c": 6.418}, "sites": [["Hf", "2d", "1/3", "2/3", 0.2966], ["N", "2d", "1/3", "2/3", 0.6342], ["S", "1a", 0, 0, 0]], "relaxed_in": "r²SCAN", "starting_structure": "a calculated one from the Materials Project"}, "ground_state": {"method": "r²SCAN", "program": "dft", "energy_above_hull_meV_per_atom": 15, "band_gap_eV": 1.2, "band_gap_with_spin_orbit_eV": 1.2, "magnetic_order": "none"}, "notes_on_the_results": {"notes": ["On 192 k-points, with the screening and the empty bands cut off at 100 eV, G₀W₀'s gap is an unconverged 1.62 eV. Extrapolating the mesh, from 81 and 192 points, changes that by 0.00 eV. Extrapolating the basis, by runs with harder PAW files and cutoffs of up to 400 eV on a coarser mesh, and by a remainder that is fitted to higher cutoffs in small cells, changes it by +0.28 eV. The numerical error is about ±0.06 eV, mostly from the basis.", "Spin–orbit coupling changes r²SCAN's gap by under 0.02 eV.", "The remaining notes are on the crystal's structure and ground state.", "The crystal lies 15 meV per atom above another structure of this formula, one built by analogy with a form of Zr₂N₂S, in space group P6_3/mmc."]}, "run_times": {"this_property": ["G₀W₀@r²SCAN quasiparticle energies with their ground state, 6 runs (5 atoms): from 5 s (9 k-points, 196 bands, 100 eV screening cutoff) to 26 s (9 k-points, 1,327 bands, 400 eV screening cutoff) on 4 vCPUs (AMD EPYC), summing to 80 s.", "r²SCAN single point with band energies (5 atoms, 196 k-points, bands at 35 k-points): 7 s on 4 vCPUs (AMD EPYC).", "r²SCAN+SOC single point with band energies (5 atoms, 196 k-points, with a search for the band edges over many further k-points): 12 s on 16 vCPUs (AMD EPYC).", "Together these used 9.0 vCPU-minutes."]}}